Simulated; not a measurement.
{"formula": "Fe2MnAl", "space_group": "Immm", "property": "magnetic ground state among collinear orders", "method": {"name": "r²SCAN", "program": "dft", "known_error": "On metals of V to Ni other than oxides and halides in our tests, it told rightly whether a magnet has a net moment or is an antiferromagnet in 82 of 96, made strong magnets' net moments 14% too large on average, and gave moments to 13 of 22 that have no magnetic order. Its competing phases and elements may have used any of our builds. Put on one zero, their energies agreed within 0.13 meV per atom in nine of ten, but about one magnetic run in fifty ended in another state."}, "notes": ["The moments are spins alone, and a site's is that within a sphere whose radius is about 0.4 of its atom's shortest bond.", "r²SCAN puts the magnetic metals Cr, Fe and Co too low in energy beside many of their compounds, so one that has been made can seem unstable, most of all where that element is among its competing phases.", "Plain r²SCAN's moments in the antiferromagnetic metals that we tested were about right where the measured ones are large, but 1 to 2 μB too high where those are about 2 μB or less. Plain r²SCAN also gives moments, small or large, to many metals that have no magnetic order."], "caution": "Some of these results are doubtful; see the notes after them.", "values": {"magnetic_order": "antiferromagnetic", "kind_of_order_is_decided_in_this_method": false, "net_moment_μB_per_formula_unit": 0.0, "site_moments_μB": {"Fe": [2.61, -2.61, 2.48, -2.48], "Mn": [3.27, -3.27], "Al": [0.04, -0.04]}, "list_of_orders": [{"order": "parallel spins", "energy_meV_per_magnetic_atom": 0}, {"order": "the ground state's order (spins opposed in none of the Fe–Fe pairs at 2.55 Å, half of the Fe–Mn pairs at 2.56 Å and half at 2.84 Å)", "energy_meV_per_magnetic_atom": 10.7}, {"order": "Fe opposed to Mn (spins opposed in none of the Fe–Fe pairs at 2.55 Å, all of the Fe–Mn pairs at 2.56 Å and all at 2.84 Å)", "energy_meV_per_magnetic_atom": 66}, {"order": "spins opposed in all of the Fe–Fe pairs at 2.55 Å, none of the Fe–Mn pairs at 2.56 Å and all at 2.84 Å (2.0 μB on Fe)", "energy_meV_per_magnetic_atom": 241}]}, "measured": ["Measured on Fe2MnAl (L2_1, Fm-3m): saturation moment per atom 0.395 μB.", "Measured on MnFe2Al (Fm-3m): saturation moment per atom 0.3425 μB (2 K, spontaneous magnetization)."], "structure": {"cell": {"a": 3.276, "b": 3.941, "c": 7.814}, "sites": [["Fe", "4i", 0, 0, 0.2459], ["Mn", "2b", 0, 0.5, 0.5], ["Al", "2d", 0.5, 0, 0.5]], "relaxed_in": "r²SCAN", "starting_structure": "a calculated one from the Alexandria database"}, "ground_state": {"method": "r²SCAN", "program": "dft", "energy_above_hull_meV_per_atom": 75}, "notes_on_the_results": {"notes": ["By their coarse meshes of k-points, the list's energies can be several meV off.", "Another structure of this formula, one from the Materials Project in space group F-43m, lies 61 meV per atom below the crystal.", "The magnetic order is undecided, since the lowest states are too close to rank with confidence. One of them has a net moment of 8.2 μB per formula unit, and the values are for another. Spins are opposed in half of the Fe–Mn pairs at 2.53 Å and in none of the Fe–Fe pairs at 2.56 Å. The spins form (001) layers 2.0 Å apart, two up and two down.", "This is the lowest state found from 17 collinear starts. The list's distances and energies, per Fe or Mn atom, are from rougher runs with fewer k-points, on the structure relaxed from parallel spins. With the two compared states relaxed and with the full k-points, this state lies 2.0 meV per Fe or Mn atom below parallel spins. The list leaves out further states, from +116 up.", "This order ends lower than in the list, after a relaxation that strains the crystal by up to 3.4%."]}}